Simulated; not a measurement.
{"formula": "Tm2Zn17", "space_group": "P6_3/mmc", "property": "orbital make-up of the electronic states", "method": {"name": "r²SCAN, with Löwdin's projections of the states", "program": "our DFT code", "known_error": "In our tests on 61 crystals, our DFT code and VASP agreed within 0.05 eV on a centre and 1 point on a share nine times in ten, but another choice of orbitals often changes a share by 10 to 60% of itself, and typically moves a centre by 0.1 eV, or by 0.3 for an early metal's d and 0.7 for a metal's p."}, "notes": ["Our DFT code projects the states on free atoms' orbitals, made orthogonal by Löwdin's method, and our own script averages over energy, so counts and shares are approximate.", "A shell's centre is the mean energy of the middle 80% of its filled states, over all its element's atoms, and its marks are the means around their 10% and 90% points. Its count includes its share of the bonds, so a formally empty shell has one too.", "In our tests against measurement (in arXiv:1505.05245 and arXiv:2007.11150), r²SCAN put the d states of Zn and Cd 1.6 to 3.2 eV too high.", "Energies are from the Fermi level, and states are counted down to −17 eV. A shell may have gaps between its marks, so its centre is a mean and needn't be a level. Weight in a distant band can pull a mark far out, and the centre too.", "Densities of states are of both spins, and are converged to about 5%, except beside narrow peaks and in dips. Those at the Fermi level are averaged over about 0.1 eV, so beside a steep edge they take in its tail.", "The d shell of Tm is wide enough to take in part of the neighbours' states, so its weight in the filled states and at the Fermi level can be too high.", "The remaining notes are on the crystal's structure and ground state.", "Tm is calculated as trivalent, with its 4f electrons held in the core, so their moment and levels are left out. Its PAW file is pslibrary's, regenerated with an added f projector that was set by agreement with VASP."], "caution": "Some of these results are doubtful; see the notes after them.", "structure": {"cell": {"a": 8.813, "c": 8.602}, "sites": [["Tm", "2b", 0, 0, 0.25], ["Tm", "2c", "1/3", "2/3", 0.25], ["Zn", "4f", "1/3", "2/3", 0.6005], ["Zn", "6g", 0.5, 0, 0], ["Zn", "12j", 0.3666, 0.0376, 0.25], ["Zn", "12k", 0.162, 0.324, 0.0205]], "relaxed_in": "r²SCAN", "starting_structure": "a calculated one from the Materials Project"}, "values": {"filled_shells": {"Tm 5d": {"electrons_per_atom": 3.1, "centre_eV": -2.24, "lower_mark_eV": -7.0, "upper_mark_eV": -0.4}, "Zn 3d": {"electrons_per_atom": 10.0, "centre_eV": -7.83, "lower_mark_eV": -8.6, "upper_mark_eV": -7.2}}, "states_at_the_fermi_level_per_eV_per_atom": 0.24, "mean_states_per_eV_per_atom_in_ranges_from_the_fermi_level": {"−1.5 to 0 eV": 0.31, "−0.3 to 0 eV": 0.26, "0 to 0.3 eV": 0.19, "0 to 1.5 eV": 0.19}, "shares_at_the_fermi_level_percent": {"Tm 5d": 33, "Zn 3d": 2, "the rest": 64}, "states_at_the_fermi_level_per_eV_per_atom_of_its_element": {"Tm 5d": 0.75, "Zn 3d": 0.006}}, "ground_state": {"method": "r²SCAN", "program": "our DFT code", "energy_above_hull_meV_per_atom": 0, "magnetic_order_without_4f_moments": "none"}, "notes_on_the_results": {"notes": ["Within 1.5 eV of the Fermi level the density of states, per eV and atom and averaged over about 0.1 eV, is highest (0.39) at −1.20 eV. Within 1.5 eV of the Fermi level it is lowest (0.15) at +0.65 eV.", "The rest of the states lies in shells that aren't named, such as most elements' outer s, or in no orbital, as between the atoms. At the Fermi level it is so large that the named shells are a poor description. Most metals' empty p shells aren't projected on, so their neighbours' counts and shares take in part of that weight."]}, "run_times": {"this_property": ["Our DFT code, r²SCAN single point with density of states (38 atoms, 100 k-points, 648-point k-mesh for the density of states): 2.2 min on 16 vCPUs (Intel Xeon)."]}}